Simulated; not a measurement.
{"formula": "C6H17Cl3GeO2P2", "space_group": "P-1", "property": "spin–orbit splittings at the band edges", "method": {"name": "r²SCAN with spin–orbit coupling", "program": "dft", "known_error": "In our tests on 11 semiconductors with no atom heavier than tellurium, r²SCAN's split-off energies were typically 5% under the measured ones (in Carrier and Wei, arXiv:cond-mat/0403409), while its gaps are usually too narrow, and its spin splittings have had only one test against measurement (Sakano et al., arXiv:1205.3005)."}, "notes": ["The bands, and so the gap, were made self-consistent with spin–orbit coupling, with no atom moved.", "The crystal has an inversion, which with time reversal keeps every level twofold, so no band's spins are split.", "Coordinates of k are in the reciprocal axes of the conventional cell.", "The remaining notes are on the crystal's structure and ground state.", "In a crystal of molecules, the gap in r²SCAN+rVV10 was typically 35 to 45% narrower than by G₀W₀ in our tests."], "values": {"r²SCAN_gap_without_the_coupling_eV": 4.07, "r²SCAN_gap_with_the_coupling_eV": 4.07, "valence_top_at": "zone-boundary point k = (0, 0.5, 0.5)", "conduction_bottom_at": "Γ", "valence_spin_splitting_meV": 0, "valence_spin_splitting_coefficient_α_eV_Å": 0, "conduction_spin_splitting_meV": 0, "conduction_spin_splitting_coefficient_α_eV_Å": 0}, "structure": {"cell": {"a": 8.88, "b": 9.217, "c": 11.095, "alpha": 66.74, "beta": 89.23, "gamma": 60.64}, "sites": [["Ge", "2i", 0.1757, 0.4198, 0.0901], ["H", "2i", -0.0242, 0.9535, 0.6633], ["H", "2i", 0.0167, 0.122, 0.5455], ["H", "2i", 0.065, 0.8346, 0.9483], ["H", "2i", 0.0768, 0.4198, 0.6204], ["H", "2i", 0.168, 0.6702, 0.3308], ["H", "2i", 0.1642, 0.2878, 0.5289], ["H", "2i", 0.1828, 0.9107, 1.0105], ["H", "2i", 0.1969, 0.8897, 0.6471], ["H", "2i", 0.2809, 0.1459, 0.8353], ["H", "2i", 0.2901, 0.7571, 0.9367], ["H", "2i", 0.3136, 0.4733, 0.7539], ["H", "2i", 0.3796, 0.006, 0.7516], ["H", "2i", 0.3613, 0.7661, 0.4655], ["H", "2i", 0.4, 0.9395, 0.3538], ["H", "2i", 0.4923, 0.2377, 0.8155], ["H", "2i", 0.4961, 0.1836, 0.4704], ["H", "2i", 0.4777, 0.5789, 0.2892], ["C", "2i", 0.068, 1.0019, 0.644], ["C", "2i", 0.164, 0.8739, 0.9323], ["C", "2i", 0.1956, 0.3028, 0.6168], ["C", "2i", 0.2574, 0.1266, 0.7477], ["C", "2i", 0.4281, 0.3757, 0.7303], ["C", "2i", 0.4593, 0.8063, 0.4436], ["P", "2i", 0.0928, 0.0653, 0.7715], ["P", "2i", 0.3558, 0.3721, 0.5825], ["O", "2i", 0.0866, 0.7689, 0.2341], ["O", "2i", 0.2734, 0.562, 0.4632], ["Cl", "2i", 0.0802, 0.3259, 0.2859], ["Cl", "2i", 0.2833, 0.1454, 0.0716], ["Cl", "2i", 0.4436, 0.3506, 0.1939]], "relaxed_in": "r²SCAN+rVV10", "starting_structure": "a measured one from the Crystallography Open Database"}, "ground_state": {"method": "r²SCAN+rVV10", "program": "dft", "energy_above_hull_meV_per_atom": 10, "magnetic_order": "none"}, "notes_on_the_results": {"notes": ["Without the coupling, neither edge is a threefold level that lies clear of the other bands, so no split-off energy is given."]}, "run_times": {"this_property": ["r²SCAN single point, 2 runs (62 atoms): 10 s (18 k-points) and 26 s (60 k-points) on 16 vCPUs (Intel Xeon).", "r²SCAN single point with band energies, 2 runs (62 atoms, 18 k-points): 24 s (bands at 29 k-points) and 52 s (bands at 68 k-points) on 16 vCPUs (Intel Xeon).", "r²SCAN+SOC single point with band energies (62 atoms, 18 k-points, with a search for the band edges over many further k-points): 41 s on 16 vCPUs (Intel Xeon).", "Together these used 41 vCPU-minutes."]}}